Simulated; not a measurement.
{"material": "amorphous Ca₆₀Al₂₀Ga₂₀", "nominal_atomic_percent": {"Al": 20.0, "Ca": 60.0, "Ga": 20.0}, "how_its_cells_were_made": "The learned potential PET-MAD-S 1.6 cooled 6 melts of about 100 atoms (starting temperature 1400 to 1600 K) at 16 to 17 K/ps, with its pressure corrected to DFT's, to 45% of their starting temperature, and then to 300 K in a few ps. VASP, in r²SCAN at one k-point, without spin, then relaxed each glass's atoms and volume at 0 K. So fast a quench leaves more disorder than a real glass has, and the composition may really crystallise or unmix.", "cell": "Number 6 of 6. One cell's values scatter about the glass's.", "atoms_in_the_cell": {"Al": 20, "Ca": 60, "Ga": 20}, "structure": {"method": "A learned potential's quench, relaxed in r²SCAN by VASP.", "cubic_cell_side_angstrom": 14.383, "positions_angstrom": {"Al": [[9.82, 5.96, 7.93], [12.11, 11.28, 10.42], [8.02, 1.76, 3.7], [9.31, 14.12, 5.48], [1.64, 10.88, 5.34], [13.66, 12.0, 0.67], [2.22, 4.58, 3.91], [10.45, 6.99, 5.5], [11.35, 1.17, 10.47], [11.93, 14.07, 4.42], [10.47, 2.15, 4.73], [6.51, 9.83, 3.64], [5.98, 7.24, 4.06], [12.18, 8.97, 5.49], [13.11, 2.52, 12.3], [2.79, 11.21, 7.75], [1.26, 5.33, 6.28], [5.79, 11.11, 0.99], [11.96, 1.79, 0.25], [4.34, 13.25, 1.82]], "Ca": [[7.6, 7.97, 6.71], [11.64, 12.0, 6.77], [8.78, 7.35, 2.79], [5.56, 7.87, 0.98], [9.78, 2.75, 12.6], [7.45, 10.04, 12.79], [3.12, 4.3, 0.93], [2.6, 1.12, 11.85], [7.65, 5.3, 13.77], [5.15, 3.13, 12.94], [12.76, 5.12, 14.22], [5.39, 13.0, 12.84], [12.81, 5.16, 4.37], [12.29, 8.04, 2.39], [0.96, 7.91, 4.45], [0.58, 13.51, 6.69], [4.19, 9.01, 5.99], [7.06, 12.99, 3.38], [3.25, 10.07, 2.55], [14.3, 9.91, 7.77], [2.3, 2.35, 6.56], [11.93, 1.17, 7.19], [6.85, 1.14, 10.66], [4.02, 12.77, 5.17], [6.5, 1.41, 6.48], [9.36, 13.11, 12.15], [1.41, 13.37, 2.89], [4.55, 5.34, 6.04], [1.02, 12.13, 10.32], [4.29, 3.91, 9.4], [1.19, 4.84, 11.8], [10.65, 9.05, 8.36], [9.11, 2.99, 8.73], [0.07, 1.64, 9.54], [8.25, 7.24, 10.36], [6.99, 11.78, 7.05], [0.69, 1.86, 0.42], [13.32, 11.27, 3.74], [4.88, 10.06, 9.94], [2.23, 12.14, 14.02], [13.96, 2.05, 3.93], [9.65, 10.63, 4.28], [10.05, 14.28, 1.91], [8.44, 4.62, 5.39], [6.88, 1.01, 0.75], [4.8, 6.8, 11.87], [10.21, 7.67, 13.61], [10.05, 3.75, 1.99], [1.44, 7.17, 0.97], [4.19, 13.79, 8.85], [6.11, 4.44, 2.69], [9.46, 13.5, 8.84], [13.07, 6.53, 7.48], [4.06, 1.59, 3.38], [1.71, 9.0, 12.4], [2.28, 7.26, 8.82], [10.89, 10.84, 0.07], [13.06, 13.82, 12.56], [12.11, 4.41, 9.97], [12.84, 8.18, 11.09]], "Ga": [[3.74, 0.93, 0.29], [12.72, 13.5, 9.29], [13.29, 8.61, 14.01], [10.12, 9.89, 11.37], [13.62, 10.85, 12.67], [7.14, 4.31, 10.88], [8.24, 10.48, 9.55], [8.27, 10.04, 1.55], [0.26, 4.58, 2.07], [4.41, 9.9, 13.35], [11.23, 4.1, 6.73], [3.63, 6.72, 3.16], [7.04, 5.12, 8.27], [1.07, 4.45, 8.77], [6.86, 12.54, 10.16], [13.8, 3.46, 6.96], [8.07, 12.43, 0.44], [0.39, 9.86, 1.45], [5.31, 7.06, 8.68], [13.06, 14.27, 1.77]]}}, "density": {"method": "The volume that VASP's r²SCAN gave after the learned potential's quench.", "known_error": "Against 31 measured amorphous metals it was 3% high on average, and its root-mean-square error in a change was 9%.", "g_per_cm3": 2.42}, "resistivity": {"method": "Calculated by the Kubo–Greenwood formula, in r²SCAN without spin, by our plane-wave PAW DFT code, at 500 eV on a shifted 3×3×3 mesh. The formula's delta function is broadened to a half-width of 0.1 eV at 1/e of its height. The conductivity is averaged over the axes. The structure is VASP's relaxed one, with no thermal motion, so the temperature enters only by the Fermi function. Spin–orbit coupling, localisation beyond the cell, and a real sample's impurities, voids and surfaces are left out.", "known_error": "It narrowly missed our bar on 93 measured amorphous metals with under 40% of Mn, Fe and Co. It was about 10% low on average, and the root-mean-square error of the logarithm was 26% (32% among films), against 53% for one constant. By a split made afterwards, the 71 that are based on transition metals give 21% against 28%, with 83% of clearly different pairs in the right order, where our bar is 85%. All ten that measure over 300 µΩ cm came out at 0.4 to 0.7 of that. Only one of the 93 held nitrogen, and none was a boride or phosphide of an early transition metal.", "cautions": ["Some of these results are doubtful; see the notes after them."], "at_300_k_microohm_cm": 288.0, "at_other_broadenings_microohm_cm": {"0.05 eV": 312.0, "0.2 eV": 258.0, "0.4 eV": 243.0}, "notes_on_the_results": {"cautions": ["In this cell, the program found no broadening at which the conductivity is level at 300 K.", "The ten checked alloys that were calculated at over 200 µΩ cm came out at 0.5 to 1.4 of their measured values, and mostly too low."]}}, "density_of_states": {"method": "Our sums over the same levels, in r²SCAN without spin, by our plane-wave PAW DFT code, each broadened by exp(−x²/s²) with s = 0.15 eV, and counting both spins.", "known_error": "It wasn't checked against measurements. A measured Sommerfeld coefficient is larger than the bare one, by the electrons' coupling to vibrations and spins.", "at_the_fermi_level_per_ev_and_atom": 0.59}, "run_times": ["r²SCAN ground state and Kubo–Greenwood sums in our DFT code (100 atoms): 499 s on 16 vCPUs (AMD EPYC)."]}